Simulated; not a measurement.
{"formula": "Tl2BiP2S7", "space_group": "C2/c", "property": "relaxed structure and ground state", "method": {"name": "PBE0", "program": "dft", "in_general": "The crystal is relaxed with density functional theory in a plane-wave PAW code, using PBE0, a hybrid functional with a quarter of exact exchange, with spin. DFT starts from a learned potential's guess (PET-MAD or PET-OMat) where that lies near the starting structure, and from the starting structure too where the guess goes far. A few collinear magnetic orders are tried wherever a moment survives, and the relaxation keeps the starting symmetry unless such an order lowers it. All this is at 0 K, for perfectly ordered crystals, without zero-point energy, spin–orbit coupling, a Hubbard U or long-range dispersion forces. Here r²SCAN relaxes each crystal first and searches its magnetic orders. PBE0 then relaxes it again on a coarser k-mesh, and its energy is corrected to the usual mesh by the change that r²SCAN shows between the two. In HSE06, where we tested it, that leaves an error of about 2 meV per atom in an insulator, and up to 20 in a metal. Where both functionals give a crystal no moments and a gap of over 0.15 eV, and r²SCAN shows that the coarser mesh displaces its structure, that is corrected in the same way.", "caveats": ["Here k is in the reciprocal axes of the conventional cell. PBE0 is meant for wide gaps. In our tests, those that it put under 5 eV were 0.5 eV too wide on average, though ZnO's and AgCl's were a little too narrow.", "Spin–orbit coupling, which is left out, may narrow this gap. In our tests on 266 insulators with bismuth, pooled over methods from PBE and r²SCAN to hybrids and G₀W₀, it took 0.45 eV off the gap in the median, and up to 1.7."]}, "structure": {"cell": {"a": 23.445, "b": 6.787, "c": 19.239, "beta": 120.15}, "sites": [["Tl", "8f", 0.0045, 0.0571, 0.3787], ["Tl", "8f", 0.1766, 0.5006, 0.5293], ["Bi", "8f", 0.1633, 0.4302, 0.7469], ["P", "8f", 0.0491, 0.462, 0.8062], ["P", "8f", 0.1648, 0.0129, 0.1383], ["S", "8f", 0.031, 0.4642, 0.8967], ["S", "8f", 0.0961, 0.2133, 0.8014], ["S", "8f", 0.1025, 0.2188, 0.5876], ["S", "8f", 0.0988, 0.3021, 0.299], ["S", "8f", 0.1102, 0.2629, 0.1072], ["S", "8f", 0.2159, 0.0318, 0.7608], ["S", "8f", 0.2329, 0.0248, 0.1009]], "relaxed_in": "PBE0", "starting_structure": "a measured one from the Crystallography Open Database", "before_relaxation": {"space_group": "C2/c", "cell": {"a": 22.964, "b": 6.694, "c": 18.472, "beta": 121.2}, "sites": [["Tl", "8f", 0.011, 0.0234, 0.3864], ["Tl", "8f", 0.1819, 0.4988, 0.5269], ["Bi", "8f", 0.1605, 0.4558, 0.7454], ["P", "8f", 0.0488, 0.4824, 0.8112], ["P", "8f", 0.1624, 0.0021, 0.1348], ["S", "8f", 0.0242, 0.4837, 0.8996], ["S", "8f", 0.0985, 0.2295, 0.8104], ["S", "8f", 0.0986, 0.2356, 0.5827], ["S", "8f", 0.1015, 0.2754, 0.3088], ["S", "8f", 0.1048, 0.252, 0.0982], ["S", "8f", 0.2168, 0.0349, 0.7642], ["S", "8f", 0.2305, 0.0085, 0.0931]]}}, "values": {"volume_Å3_per_atom": 27.58, "density_g_per_cm3": 4.54, "formation_energy_eV_per_atom": -0.442, "band_gap_eV": 3.65, "least_direct_gap_eV": 3.71, "magnetic_order": "none"}, "measured": ["Measured at 175 K: a = 22.964 Å, b = 6.694 Å, c = 18.472 Å and β = 121.20° (McGuire et al., Chemistry of Materials, 2005; COD 4000519). The relaxed volume is 9.0% larger. In the measured cell, the relaxed fractional coordinates put every atom within 0.27 Å of its measured place."], "notes_on_the_results": {"notes": ["Relaxed Tl₂BiP₂S₇: space group C2/c, 48 atoms in the primitive cell, 27.58 Å³ per atom, 4.54 g/cm³", "Neighbours: Tl1 has 9 S at 3.16 to 3.66 Å [2 more S at 4.39 to 4.51 Å]. Tl2 has 5 S at 3.08 to 3.53 Å [1 more S at 3.81 Å]. Bi has 7 S at 2.72 to 3.12 Å. P1 has 3 S (1 at 1.99, 1 at 2.03 and 1 at 2.04 Å) and 1 P at 2.23 Å. P2 has 4 S (2 at 2.03 and 2 at 2.06 Å). S1 has 1 P at 1.99 Å and 3 Tl (1 at 3.08, 1 at 3.29 and 1 at 3.58 Å). S2 and S4 have 1 P at 2.03 to 2.04 Å, 1 Bi at 2.72 to 2.85 Å (P–S–Bi 87 to 90°) and 2 Tl at 3.46 to 3.66 Å. S3 has 1 P at 2.03 Å, 1 Bi at 3.01 Å and 3 Tl (1 at 3.15, 1 at 3.44 and 1 at 3.66 Å). S5 has 1 P at 2.03 Å, 2 Tl at 3.10 and 3.16 Å and 1 Bi at 3.12 Å. S6 has 1 P at 2.06 Å, 2 Bi at 2.93 and 2.99 Å and 1 Tl at 3.53 Å. S7 has 1 P at 2.06 Å, 1 Bi at 2.73 Å (P–S–Bi 93°) and 1 Tl at 3.49 Å. The shortest Bi–P distance is 3.40 Å and Tl–P 3.81 Å.", "DFT ends in this structure both from the starting structure and from a learned potential's guess. Those two relaxations were in r²SCAN, from whose result PBE0 went on.", "Formation energy: −0.442 eV per atom, from hcp Tl (space group P6_3/mmc), rhombohedral Bi (space group R-3m), black P (space group Cmce; measured enthalpies usually start from red P or else from white P, which lies higher) and orthorhombic S₈ (space group Fddd).", "Magnetism: no moments.", "r²SCAN had relaxed the crystal to 26.66 Å³ per atom.", "Band gap (PBE0): 3.65 eV, indirect, from a point near k = (1, 0.33, 0) to a point near k = (0.33, 0, 0.33). The least direct gap is 3.71 eV, at Γ. Spin–orbit coupling, which is left out, may narrow this gap. In our tests on 266 insulators with bismuth, pooled over methods from PBE and r²SCAN to hybrids and G₀W₀, it took 0.45 eV off the gap in the median, and up to 1.7. On this structure r²SCAN's gap is 2.49 eV, and its least direct gap is 2.54 eV. Here k is in the reciprocal axes of the conventional cell. PBE0 is meant for wide gaps. In our tests, those that it put under 5 eV were 0.5 eV too wide on average, though ZnO's and AgCl's were a little too narrow."]}, "run_times": {"this_calculation": ["The learned potential PET-MAD, first guess at the structure, which DFT may not use (48 atoms): 35 s on 4 vCPUs (AMD EPYC).", "r²SCAN single point, 3 runs (48 atoms): from 16 s (36 k-points) to 37 s (10 k-points, spin-polarised) on 16 vCPUs, summing to 74 s.", "r²SCAN single point (48 atoms, 5 k-points): 29 s on 4 vCPUs (Intel Xeon).", "r²SCAN relaxation, 4 runs (48 atoms): from 16 s (9 k-points, 6 steps) to 39 s (10 k-points, 9 steps) on 16 vCPUs (AMD EPYC), summing to 98 s.", "PBE0 relaxation (48 atoms, 5 k-points, 9 steps): 3.2 min on 32 vCPUs (Intel Xeon).", "r²SCAN single point with band energies, 2 runs (48 atoms, 10 k-points): 24 s (bands at 25 k-points) and 33 s (bands at 28 k-points) on 16 vCPUs (AMD EPYC).", "PBE0 single point with band energies (48 atoms, 5 k-points, bands at 2 k-points): 54 s on 32 vCPUs (AMD EPYC).", "Together these used 3.3 vCPU-hours."]}}